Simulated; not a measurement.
{"material": "Mo₈P₅ on β-Ga₂O₃(001)", "family": "contacts to zinc oxide and gallium oxide", "design": {"semiconductor": "beta-Ga2O3", "face": "(001)", "contact": "Mo8P5"}, "name": "Mo₈P₅ on β-Ga₂O₃(001)", "semiconductor": "beta-Ga2O3", "semiconductor_face": "(001)", "contact": "Mo8P5", "contact_structure": "relaxed from COD 1527600", "contact_space_group": "Pm", "spin": "none, so any magnetic order is left out", "terminating_element": null, "segregated_element": null, "method": "Periodic cells of alternating semiconductor and contact, each with two interfaces and its own orientation of the contact, which takes the strain. The learned potential PET-MAD chose each cell's endings and arrangement. The DFT code then relaxed all but the semiconductor's middle in r²SCAN (PAW, 480 eV). A barrier joins r²SCAN's Fermi level to the bulk's HSE06 band edges through the electrostatic potential in that middle. It and the interface energy are means of the cell's two interfaces. The interface energy is against the bulk semiconductor and the strained contact, whose strain energy is the learned potential's, at the chemical potentials given, which are in the middle of any range that is left free, and against the pure element for any added atoms. That with no reservoir has each cell at the potentials that favour it least, of those that the two crystals allow. A relaxation has settled once its forces are under 0.12 eV/Å and the next step promises under 0.03 eV, or once they are under 0.35 eV/Å and two steps have gained under 0.03 eV.", "check_against_measurements": {"summary": "This method failed its comparison with measurements on such contacts. Against published electron barriers of 28 contacts on ZnO and β-Ga₂O₃, it was 0.57 eV off (root mean square), and 0.28 eV too low on average. The difference between two contacts was 0.75 eV off, which is worse than the 0.25 eV of predicting none, as it makes barriers vary with the metal far more than measured ones do. Compounds and interface energies are unchecked. That comparison came before the search was made to favour stoichiometric faces, and a rerun of most of its cases was still worse than predicting none. The calculated gaps of ZnO and β-Ga₂O₃ are only 2.50 and 4.19 eV, against a measured 3.35 (as quoted in Allen's thesis, University of Canterbury, 2008) and 4.88 (as quoted by Mock et al., Physical Review B 96, 245205, 2017), so hole barriers are probably too low. So these values are this method's, and aren't known to be a real contact's.", "properties": {}}, "notes": ["every interface is clean and at 0 K; the search lets the outer 3 to 4 Å of each crystal mix, which for a reactive metal can take up most or all of the contact, as that may be only 11 Å thick", "the search is short and can miss the lowest arrangement, and the barriers have no image lowering or band bending", "the k-mesh is shifted to leave out the zone's centre, so states at a band's very edge aren't sampled; a negative barrier means that the Fermi level lies in the band, and its size is rough", "in choosing the cells, any more or less O than a stoichiometric face has was priced at whichever end of the semiconductor's range of chemical potentials favours it least"], "caution": "Some of these results are doubtful; see the notes after them.", "electron_barrier_eV": 0.52, "hole_barrier_eV": 3.66, "hse06_band_gap_eV": 4.19, "interface_energy_J_per_m2": 1.47, "interface_energy_with_no_reservoir_J_per_m2": 1.65, "values_are": "means over the cells", "cells_without_a_result": 0, "barrier_standard_error_eV": 0.17, "barrier_standard_error_is": "from these cells' scatter", "chemical_potentials_against_the_elements_eV": {"Ga": -2.61, "O": -1.74, "Mo": -0.42, "P": -0.67}, "cells": [{"contact_face": "(001)", "contact_strains_percent": [-5.1, -6.3], "area_angstrom2": 74.5, "formula": "Ga64Mo40O96P28", "electron_barrier_eV": 1.01, "hole_barrier_eV": 3.17, "interface_energy_J_per_m2": 1.4, "rough_electron_barriers_at_the_semiconductors_upper_and_lower_faces_from_the_field_in_its_middle_eV": [1.21, 0.82], "k_mesh": [4, 2, 1], "largest_force_eV_per_angstrom": 0.079, "relaxation_settled": true, "thickest_mixed_layer_angstrom": 0.0, "contact_atoms": 68, "contact_atoms_over_3.6_angstrom_from_the_semiconductors": 44, "structure_from_the_learned_potential": {"lattice_angstrom": [[-6.077, 0.0, 0.0], [0.0, -12.256, 0.0], [0.006, 5.691, 35.856]], "species": ["Mo", "Mo", "Mo", "Mo", "P", "P", "P", "P", "Mo", "Mo", "Mo", "Mo", "Mo", "Mo", "Mo", "Mo", "P", "P", "P", "P", "O", "O", "O", "O", "Ga", "Ga", "Ga", "Ga", "O", "O", "O", "O", "Ga", "Ga", "Ga", "Ga", "O", "O", "O", "O", "O", "O", "O", "O", "Ga", "Ga", "Ga", "Ga", "O", "O", "O", "O", "Ga", "Ga", "Ga", "Ga", "O", "O", "O", "O", "O", "O", "O", "O", "Ga", "Ga", "Ga", "Ga", "O", "O", "O", "O", "Ga", "Ga", "Ga", "Ga", "O", "O", "O", "O", "O", "O", "O", "O", "Ga", "Ga", "Ga", "Ga", "O", "O", "O", "O", "Ga", "Ga", "Ga", "Ga", "O", "O", "O", "O", "O", "O", "O", "O", "Ga", "Ga", "Ga", "Ga", "O", "O", "O", "O", "Ga", "Ga", "Ga", "Ga", "O", "O", "O", "O", "O", "O", "O", "O", "Ga", "Ga", "Ga", "Ga", "O", "O", "O", "O", "Ga", "Ga", "Ga", "Ga", "O", "O", "O", "O", "O", "O", "O", "O", "Ga", "Ga", "Ga", "Ga", "O", "O", "O", "O", "Ga", "Ga", "Ga", "Ga", "O", "O", "O", "O", "O", "O", "O", "O", "Ga", "Ga", "Ga", "Ga", "O", "O", "O", "O", "Ga", "Ga", "Ga", "Ga", "O", "O", "O", "O", "P", "P", "P", "P", "Mo", "Mo", "Mo", "Mo", "Mo", "Mo", "Mo", "Mo", "P", "P", "P", "P", "Mo", "Mo", "Mo", "Mo", "Mo", "Mo", "Mo", "Mo", "P", "P", "P", "P", "P", "P", "P", "P", "Mo", "Mo", "Mo", "Mo", "Mo", "Mo", "Mo", "Mo", "P", "P", "P", "P", "Mo", "Mo", "Mo", "Mo"], "cartesian_positions_angstrom": [[-5.32, -7.355, -15.351], [-5.314, -1.228, -15.353], [-2.276, -1.228, -15.353], [-2.282, -7.355, -15.351], [-2.302, -9.754, -14.024], [-5.341, -9.754, -14.024], [-5.297, -3.625, -14.024], [-2.259, -3.625, -14.024], [-0.705, -11.616, -13.709], [-3.743, -11.616, -13.709], [-3.856, -5.487, -13.707], [-0.818, -5.487, -13.707], [-3.916, -8.231, -12.954], [-0.878, -8.231, -12.954], [-3.684, -2.103, -12.951], [-0.646, -2.103, -12.951], [-5.459, -6.533, -12.125], [-2.42, -6.533, -12.125], [-5.179, -0.404, -12.124], [-2.141, -0.404, -12.124], [-2.756, -5.982, -10.645], [-5.795, -5.982, -10.645], [-4.839, -12.107, -10.645], [-1.8, -12.107, -10.645], [-3.076, -2.711, -10.354], [-0.038, -2.711, -10.354], [-1.479, -8.838, -10.353], [-4.517, -8.838, -10.353], [-4.574, -3.735, -9.864], [-3.021, -9.863, -9.865], [-1.535, -3.735, -9.864], [-6.059, -9.863, -9.865], [-0.104, -11.703, -9.349], [-3.142, -11.703, -9.349], [-1.419, -5.574, -9.346], [-4.458, -5.575, -9.347], [-0.073, -1.409, -8.873], [-3.111, -1.409, -8.874], [-1.448, -7.536, -8.873], [-4.486, -7.537, -8.873], [-1.571, -11.609, -8.088], [-6.026, -5.481, -8.088], [-4.609, -11.609, -8.088], [-2.988, -5.481, -8.088], [-1.549, -1.32, -7.455], [-4.588, -1.32, -7.455], [-3.011, -7.448, -7.454], [-6.049, -7.448, -7.454], [-1.523, -3.206, -7.11], [0.003, -9.334, -7.109], [-4.561, -3.206, -7.11], [-3.036, -9.334, -7.109], [-4.556, -10.283, -6.758], [-6.079, -4.154, -6.758], [-1.518, -10.283, -6.758], [-3.04, -4.154, -6.758], [-4.54, -7.071, -6.288], [-3.058, -0.943, -6.288], [-1.502, -7.071, -6.288], [-0.019, -0.944, -6.288], [-4.557, -10.791, -5.021], [-3.039, -4.663, -5.021], [-1.519, -10.791, -5.021], [-0.001, -4.663, -5.021], [-4.557, -7.505, -4.484], [-3.038, -1.377, -4.484], [-1.519, -7.505, -4.484], [0.0, -1.377, -4.484], [-4.557, -2.371, -4.196], [-3.038, -8.498, -4.196], [-1.519, -2.371, -4.196], [0.0, -8.498, -4.196], [-4.557, -4.28, -3.866], [-3.038, -10.408, -3.866], [-1.519, -4.28, -3.866], [0.0, -10.408, -3.866], [-4.557, -6.171, -3.178], [-3.038, -0.043, -3.178], [-1.519, -6.171, -3.178], [0.0, -0.043, -3.178], [-4.557, -10.242, -2.462], [-3.038, -4.115, -2.462], [-1.519, -10.242, -2.462], [0.0, -4.115, -2.462], [-4.557, -12.133, -1.775], [-3.038, -6.005, -1.775], [-1.519, -12.133, -1.775], [0.0, -6.005, -1.775], [-4.557, -1.787, -1.445], [-3.038, -7.915, -1.445], [-1.519, -1.787, -1.445], [0.0, -7.915, -1.445], [-4.557, -8.908, -1.156], [-3.038, -2.78, -1.156], [-1.519, -8.908, -1.156], [0.0, -2.78, -1.156], [-4.557, -5.652, -0.616], [-3.038, -11.78, -0.616], [-1.519, -5.652, -0.616], [0.0, -11.78, -0.616], [-4.557, -9.376, 0.616], [-3.038, -3.248, 0.616], [-1.519, -9.376, 0.616], [0.0, -3.248, 0.616], [-4.557, -6.119, 1.156], [-3.038, -12.247, 1.156], [-1.519, -6.119, 1.156], [0.0, -12.247, 1.156], [-4.557, -0.985, 1.445], [-3.038, -7.113, 1.445], [-1.519, -0.985, 1.445], [0.0, -7.113, 1.445], [-4.557, -2.894, 1.775], [-3.038, -9.022, 1.775], [-1.519, -2.894, 1.775], [0.0, -9.022, 1.775], [-4.557, -4.785, 2.462], [-3.038, -10.913, 2.462], [-1.519, -4.785, 2.462], [0.0, -10.913, 2.462], [-4.557, -8.857, 3.178], [-3.038, -2.729, 3.178], [-1.519, -8.857, 3.178], [0.0, -2.729, 3.178], [-4.557, -10.747, 3.866], [-3.038, -4.619, 3.866], [-1.519, -10.747, 3.866], [0.0, -4.619, 3.866], [-4.557, -0.401, 4.196], [-3.038, -6.529, 4.196], [-1.519, -0.401, 4.196], [0.0, -6.529, 4.196], [-4.557, -7.522, 4.484], [-3.038, -1.394, 4.484], [-1.519, -7.522, 4.484], [0.0, -1.394, 4.484], [-4.558, -4.252, 5.039], [-3.037, -10.38, 5.039], [-1.52, -4.252, 5.04], [0.001, -10.38, 5.039], [-4.57, -8.005, 6.26], [-3.025, -1.877, 6.259], [-1.532, -8.005, 6.26], [0.013, -1.877, 6.259], [-1.524, -4.715, 6.808], [-4.563, -4.715, 6.808], [-3.03, -10.842, 6.808], [-6.068, -10.842, 6.808], [-0.006, -5.722, 7.104], [-3.044, -5.722, 7.104], [-1.51, -11.85, 7.103], [-4.548, -11.851, 7.103], [-3.059, -7.641, 7.392], [-4.537, -1.514, 7.392], [-0.02, -7.641, 7.392], [-1.498, -1.513, 7.392], [-4.539, -3.382, 8.14], [-0.018, -9.509, 8.139], [-1.502, -3.381, 8.14], [-3.055, -9.509, 8.14], [-6.033, -1.346, 8.823], [-2.995, -1.347, 8.823], [-1.564, -7.475, 8.824], [-4.602, -7.474, 8.824], [-5.924, -3.197, 9.564], [-4.708, -9.325, 9.565], [-2.886, -3.197, 9.565], [-1.669, -9.325, 9.565], [-4.497, -11.226, 9.782], [-1.458, -11.226, 9.782], [-3.097, -5.098, 9.78], [-0.059, -5.098, 9.78], [-2.971, -12.217, 10.055], [-6.009, -12.216, 10.055], [-4.624, -6.088, 10.056], [-1.585, -6.088, 10.056], [-1.272, -2.967, 10.822], [-3.282, -9.097, 10.822], [-4.311, -2.966, 10.822], [-0.243, -9.097, 10.822], [-5.453, -0.766, 12.15], [-2.137, -6.896, 12.15], [-2.414, -0.766, 12.15], [-5.175, -6.896, 12.15], [-0.919, -2.55, 12.818], [-3.957, -2.55, 12.818], [-3.633, -8.679, 12.819], [-0.595, -8.679, 12.819], [-0.822, -12.054, 13.721], [-3.86, -12.054, 13.721], [-3.73, -5.925, 13.721], [-0.692, -5.925, 13.721], [-5.344, -4.035, 14.006], [-2.305, -4.035, 14.006], [-2.248, -10.164, 14.008], [-5.287, -10.164, 14.008], [-2.267, -7.822, 15.285], [-5.305, -7.822, 15.286], [-5.321, -1.694, 15.286], [-2.283, -1.694, 15.286], [-3.806, -3.846, 15.899], [-3.785, -9.974, 15.9], [-0.768, -3.846, 15.899], [-0.747, -9.974, 15.9], [-3.8, -0.033, 16.07], [-3.787, -6.162, 16.07], [-0.761, -0.033, 16.07], [-0.749, -6.162, 16.07], [-5.332, -3.358, 17.918], [-5.296, -9.486, 17.918], [-2.294, -3.358, 17.918], [-2.258, -9.486, 17.918], [-3.815, -1.686, 17.923], [-3.776, -7.814, 17.923], [-0.777, -1.686, 17.923], [-0.738, -7.814, 17.923], [-5.317, -11.721, 17.942], [-5.306, -5.593, 17.942], [-2.279, -11.721, 17.942], [-2.268, -5.593, 17.942], [-3.798, -12.262, 19.803], [-3.789, -6.134, 19.802], [-0.76, -12.262, 19.803], [-0.751, -6.134, 19.803], [-3.803, -3.83, 19.942], [-3.785, -9.958, 19.943], [-0.765, -3.83, 19.942], [-0.747, -9.958, 19.943]]}, "structure_relaxed_in_r2scan": {"lattice_angstrom": [[-6.077, 0.0, 0.0], [0.0, -12.256, 0.0], [0.002, 5.603, 35.905]], "species": ["Mo", "Mo", "Mo", "Mo", "P", "P", "P", "P", "Mo", "Mo", "Mo", "Mo", "Mo", "Mo", "Mo", "Mo", "P", "P", "P", "P", "O", "O", "O", "O", "Ga", "Ga", "Ga", "Ga", "O", "O", "O", "O", "Ga", "Ga", "Ga", "Ga", "O", "O", "O", "O", "O", "O", "O", "O", "Ga", "Ga", "Ga", "Ga", "O", "O", "O", "O", "Ga", "Ga", "Ga", "Ga", "O", "O", "O", "O", "O", "O", "O", "O", "Ga", "Ga", "Ga", "Ga", "O", "O", "O", "O", "Ga", "Ga", "Ga", "Ga", "O", "O", "O", "O", "O", "O", "O", "O", "Ga", "Ga", "Ga", "Ga", "O", "O", "O", "O", "Ga", "Ga", "Ga", "Ga", "O", "O", "O", "O", "O", "O", "O", "O", "Ga", "Ga", "Ga", "Ga", "O", "O", "O", "O", "Ga", "Ga", "Ga", "Ga", "O", "O", "O", "O", "O", "O", "O", "O", "Ga", "Ga", "Ga", "Ga", "O", "O", "O", "O", "Ga", "Ga", "Ga", "Ga", "O", "O", "O", "O", "O", "O", "O", "O", "Ga", "Ga", "Ga", "Ga", "O", "O", "O", "O", "Ga", "Ga", "Ga", "Ga", "O", "O", "O", "O", "O", "O", "O", "O", "Ga", "Ga", "Ga", "Ga", "O", "O", "O", "O", "Ga", "Ga", "Ga", "Ga", "O", "O", "O", "O", "P", "P", "P", "P", "Mo", "Mo", "Mo", "Mo", "Mo", "Mo", "Mo", "Mo", "P", "P", "P", "P", "Mo", "Mo", "Mo", "Mo", "Mo", "Mo", "Mo", "Mo", "P", "P", "P", "P", "P", "P", "P", "P", "Mo", "Mo", "Mo", "Mo", "Mo", "Mo", "Mo", "Mo", "P", "P", "P", "P", "Mo", "Mo", "Mo", "Mo"], "cartesian_positions_angstrom": [[-5.332, -7.169, -15.387], [-5.302, -1.041, -15.387], [-2.264, -1.041, -15.387], [-2.294, -7.169, -15.387], [-2.311, -9.668, -14.056], [-5.349, -9.668, -14.056], [-5.285, -3.54, -14.057], [-2.247, -3.54, -14.057], [-0.716, -11.481, -13.67], [-3.755, -11.481, -13.67], [-3.842, -5.352, -13.671], [-0.804, -5.352, -13.671], [-3.954, -8.151, -12.947], [-0.916, -8.151, -12.947], [-3.642, -2.023, -12.947], [-0.604, -2.023, -12.947], [-5.478, -6.505, -12.116], [-2.439, -6.505, -12.116], [-5.157, -0.378, -12.116], [-2.119, -0.378, -12.116], [-2.769, -5.966, -10.639], [-5.807, -5.965, -10.64], [-4.828, -12.093, -10.639], [-1.789, -12.094, -10.639], [-3.118, -2.722, -10.381], [-0.08, -2.722, -10.381], [-1.44, -8.85, -10.381], [-4.478, -8.849, -10.381], [-4.608, -3.738, -9.845], [-2.989, -9.864, -9.845], [-1.57, -3.737, -9.845], [-6.027, -9.865, -9.845], [-0.094, -11.695, -9.342], [-3.132, -11.695, -9.342], [-1.425, -5.568, -9.342], [-4.464, -5.568, -9.342], [-0.074, -1.399, -8.853], [-3.112, -1.399, -8.853], [-1.447, -7.528, -8.852], [-4.482, -7.528, -8.852], [-1.565, -11.605, -8.077], [-6.03, -5.477, -8.077], [-4.604, -11.605, -8.077], [-2.992, -5.478, -8.077], [-1.55, -1.315, -7.466], [-4.588, -1.315, -7.466], [-3.007, -7.443, -7.465], [-6.046, -7.443, -7.466], [-1.523, -3.195, -7.079], [0.004, -9.323, -7.079], [-4.561, -3.195, -7.079], [-3.035, -9.323, -7.079], [-4.556, -10.276, -6.762], [-6.079, -4.148, -6.762], [-1.517, -10.276, -6.762], [-3.04, -4.149, -6.762], [-4.541, -7.071, -6.277], [-3.055, -0.944, -6.276], [-1.502, -7.071, -6.276], [-0.017, -0.943, -6.276], [-4.557, -10.776, -5.013], [-3.039, -4.648, -5.012], [-1.518, -10.776, -5.013], [-0.001, -4.648, -5.012], [-4.557, -7.505, -4.484], [-3.038, -1.377, -4.484], [-1.519, -7.505, -4.484], [0.0, -1.377, -4.484], [-4.557, -2.371, -4.196], [-3.038, -8.498, -4.196], [-1.519, -2.371, -4.196], [0.0, -8.498, -4.196], [-4.557, -4.28, -3.866], [-3.038, -10.408, -3.866], [-1.519, -4.28, -3.866], [0.0, -10.408, -3.866], [-4.557, -6.171, -3.178], [-3.038, -0.043, -3.178], [-1.519, -6.171, -3.178], [0.0, -0.043, -3.178], [-4.557, -10.242, -2.462], [-3.038, -4.115, -2.462], [-1.519, -10.242, -2.462], [0.0, -4.115, -2.462], [-4.557, -12.133, -1.775], [-3.038, -6.005, -1.775], [-1.519, -12.133, -1.775], [0.0, -6.005, -1.775], [-4.557, -1.787, -1.445], [-3.038, -7.915, -1.445], [-1.519, -1.787, -1.445], [0.0, -7.915, -1.445], [-4.557, -8.908, -1.156], [-3.038, -2.78, -1.156], [-1.519, -8.908, -1.156], [0.0, -2.78, -1.156], [-4.557, -5.652, -0.616], [-3.038, -11.78, -0.616], [-1.519, -5.652, -0.616], [0.0, -11.78, -0.616], [-4.557, -9.376, 0.616], [-3.038, -3.248, 0.616], [-1.519, -9.376, 0.616], [0.0, -3.248, 0.616], [-4.557, -6.119, 1.156], [-3.038, -12.247, 1.156], [-1.519, -6.119, 1.156], [0.0, -12.247, 1.156], [-4.557, -0.985, 1.445], [-3.038, -7.113, 1.445], [-1.519, -0.985, 1.445], [0.0, -7.113, 1.445], [-4.557, -2.894, 1.775], [-3.038, -9.022, 1.775], [-1.519, -2.894, 1.775], [0.0, -9.022, 1.775], [-4.557, -4.785, 2.462], [-3.038, -10.913, 2.462], [-1.519, -4.785, 2.462], [0.0, -10.913, 2.462], [-4.557, -8.857, 3.178], [-3.038, -2.729, 3.178], [-1.519, -8.857, 3.178], [0.0, -2.729, 3.178], [-4.557, -10.747, 3.866], [-3.038, -4.619, 3.866], [-1.519, -10.747, 3.866], [0.0, -4.619, 3.866], [-4.557, -0.401, 4.196], [-3.038, -6.529, 4.196], [-1.519, -0.401, 4.196], [0.0, -6.529, 4.196], [-4.557, -7.522, 4.484], [-3.038, -1.394, 4.484], [-1.519, -7.522, 4.484], [0.0, -1.394, 4.484], [-4.559, -4.276, 5.032], [-3.037, -10.404, 5.033], [-1.521, -4.276, 5.032], [0.002, -10.404, 5.033], [-4.571, -8.019, 6.244], [-3.024, -1.891, 6.244], [-1.532, -8.019, 6.244], [0.014, -1.891, 6.244], [-1.531, -4.739, 6.814], [-4.569, -4.74, 6.813], [-3.026, -10.868, 6.814], [-6.064, -10.868, 6.814], [-0.012, -5.751, 7.079], [-3.05, -5.751, 7.079], [-1.507, -11.879, 7.08], [-4.545, -11.879, 7.08], [-3.061, -7.673, 7.397], [-4.534, -1.546, 7.398], [-0.022, -7.673, 7.398], [-1.496, -1.546, 7.398], [-4.545, -3.404, 8.127], [-0.011, -9.531, 8.127], [-1.508, -3.404, 8.127], [-3.049, -9.531, 8.127], [-6.031, -1.362, 8.802], [-2.992, -1.362, 8.801], [-1.563, -7.49, 8.801], [-4.601, -7.49, 8.801], [-5.892, -3.208, 9.59], [-4.739, -9.335, 9.589], [-2.854, -3.208, 9.59], [-1.701, -9.336, 9.59], [-4.5, -11.235, 9.769], [-1.462, -11.235, 9.769], [-3.093, -5.108, 9.769], [-0.055, -5.108, 9.769], [-2.974, -12.23, 10.042], [-6.012, -12.229, 10.042], [-4.62, -6.102, 10.042], [-1.581, -6.102, 10.042], [-1.257, -2.964, 10.815], [-3.298, -9.092, 10.815], [-4.296, -2.964, 10.815], [-0.259, -9.092, 10.815], [-5.468, -0.76, 12.144], [-2.125, -6.888, 12.144], [-2.43, -0.76, 12.144], [-5.163, -6.888, 12.144], [-0.944, -2.562, 12.852], [-3.982, -2.562, 12.852], [-3.611, -8.69, 12.851], [-0.573, -8.69, 12.852], [-0.824, -12.06, 13.735], [-3.862, -12.06, 13.735], [-3.73, -5.932, 13.735], [-0.692, -5.932, 13.735], [-5.344, -4.062, 14.027], [-2.306, -4.062, 14.027], [-2.248, -10.19, 14.027], [-5.287, -10.19, 14.027], [-2.253, -7.781, 15.297], [-5.291, -7.781, 15.297], [-5.339, -1.653, 15.298], [-2.301, -1.653, 15.298], [-3.803, -3.811, 15.953], [-3.79, -9.939, 15.953], [-0.764, -3.811, 15.953], [-0.751, -9.939, 15.953], [-3.806, 0.008, 16.097], [-3.787, -6.12, 16.097], [-0.767, 0.008, 16.097], [-0.748, -6.12, 16.097], [-5.344, -3.287, 17.922], [-5.287, -9.415, 17.922], [-2.306, -3.287, 17.922], [-2.249, -9.415, 17.922], [-3.828, -1.619, 17.986], [-3.764, -7.747, 17.986], [-0.79, -1.619, 17.986], [-0.726, -7.747, 17.986], [-5.328, -11.644, 17.988], [-5.303, -5.516, 17.988], [-2.29, -11.644, 17.987], [-2.265, -5.516, 17.988], [-3.809, -12.167, 19.872], [-3.784, -6.039, 19.872], [-0.77, -12.167, 19.872], [-0.745, -6.039, 19.872], [-3.814, -3.745, 19.969], [-3.778, -9.873, 19.968], [-0.776, -3.745, 19.969], [-0.74, -9.873, 19.968]]}}, {"contact_face": "(101)", "contact_strains_percent": [-5.1, -6.7], "area_angstrom2": 74.5, "formula": "Ga64Mo52O96P34", "electron_barrier_eV": 0.2, "hole_barrier_eV": 3.99, "interface_energy_J_per_m2": 1.46, "rough_electron_barriers_at_the_semiconductors_upper_and_lower_faces_from_the_field_in_its_middle_eV": [0.36, 0.04], "k_mesh": [4, 2, 1], "largest_force_eV_per_angstrom": 0.092, "relaxation_settled": true, "thickest_mixed_layer_angstrom": 0.0, "contact_atoms": 86, "contact_atoms_over_3.6_angstrom_from_the_semiconductors": 62, "structure_from_the_learned_potential": {"lattice_angstrom": [[-6.077, 0.0, 0.0], [0.0, -12.256, 0.0], [0.034, -1.815, 38.905]], "species": ["Mo", "Mo", "Mo", "Mo", "Mo", "Mo", "Mo", "Mo", "P", "P", "Mo", "Mo", "P", "P", "P", "P", "Mo", "Mo", "Mo", "Mo", "P", "P", "O", "O", "O", "O", "Ga", "Ga", "Ga", "Ga", "O", "O", "O", "O", "Ga", "Ga", "Ga", "Ga", "O", "O", "O", "O", "O", "O", "O", "O", "Ga", "Ga", "Ga", "Ga", "O", "O", "O", "O", "Ga", "Ga", "Ga", "Ga", "O", "O", "O", "O", "O", "O", "O", "O", "Ga", "Ga", "Ga", "Ga", "O", "O", "O", "O", "Ga", "Ga", "Ga", "Ga", "O", "O", "O", "O", "O", "O", "O", "O", "Ga", "Ga", "Ga", "Ga", "O", "O", "O", "O", "Ga", "Ga", "Ga", "Ga", "O", "O", "O", "O", "O", "O", "O", "O", "Ga", "Ga", "Ga", "Ga", "O", "O", "O", "O", "Ga", "Ga", "Ga", "Ga", "O", "O", "O", "O", "O", "O", "O", "O", "Ga", "Ga", "Ga", "Ga", "O", "O", "O", "O", "Ga", "Ga", "Ga", "Ga", "O", "O", "O", "O", "O", "O", "O", "O", "Ga", "Ga", "Ga", "Ga", "O", "O", "O", "O", "Ga", "Ga", "Ga", "Ga", "O", "O", "O", "O", "O", "O", "O", "O", "Ga", "Ga", "Ga", "Ga", "O", "O", "O", "O", "Ga", "Ga", "Ga", "Ga", "O", "O", "O", "O", "P", "P", "Mo", "Mo", "Mo", "Mo", "P", "P", "Mo", "Mo", "P", "P", "Mo", "Mo", "Mo", "Mo", "Mo", "Mo", "Mo", "Mo", "P", "P", "Mo", "Mo", "P", "P", "P", "P", "Mo", "Mo", "P", "P", "Mo", "Mo", "Mo", "Mo", "P", "P", "Mo", "Mo", "Mo", "Mo", "Mo", "Mo", "Mo", "Mo", "P", "P", "Mo", "Mo", "P", "P", "P", "P", "Mo", "Mo", "P", "P", "Mo", "Mo", "Mo", "Mo", "P", "P"], "cartesian_positions_angstrom": [[-4.573, -10.997, -15.466], [-1.545, -11.026, -15.357], [-6.024, -1.155, -15.114], [-3.139, -1.166, -15.107], [-0.022, -4.274, -15.016], [-3.044, -4.259, -15.009], [-3.07, -8.939, -14.233], [-0.011, -8.934, -14.23], [-1.53, -2.627, -14.237], [-4.579, -2.788, -13.942], [-1.538, -6.348, -13.86], [-4.575, -6.368, -13.793], [-5.888, -11.514, -13.528], [-3.263, -11.612, -13.503], [-4.574, -8.362, -12.488], [-1.54, -8.264, -12.488], [-1.166, -1.122, -12.371], [-1.564, -10.633, -12.347], [-4.697, -1.04, -12.359], [-1.544, -3.854, -12.312], [-6.038, -5.49, -12.19], [-3.122, -5.496, -12.188], [-1.499, -12.032, -10.775], [-3.096, -6.107, -10.644], [-6.048, -6.102, -10.644], [-4.542, -12.181, -10.634], [-3.122, -2.594, -10.418], [-6.032, -2.62, -10.355], [-4.546, -8.854, -10.221], [-1.505, -8.804, -10.141], [-1.537, -3.829, -10.077], [-3.009, -9.898, -9.994], [-6.079, -9.886, -9.962], [-4.571, -3.764, -9.932], [-3.051, -11.817, -9.482], [-6.042, -11.806, -9.482], [-1.53, -5.625, -9.402], [-4.567, -5.607, -9.388], [-3.013, -1.454, -8.876], [-4.558, -7.573, -8.842], [-1.523, -7.527, -8.828], [-0.016, -1.443, -8.844], [-1.516, -11.623, -8.165], [-4.551, -11.626, -8.111], [-0.006, -5.501, -8.102], [-3.042, -5.501, -8.102], [-1.517, -1.309, -7.459], [-4.558, -1.298, -7.438], [-3.048, -7.427, -7.396], [-6.072, -7.428, -7.396], [-1.517, -3.222, -7.205], [-3.035, -9.335, -7.168], [-0.005, -9.335, -7.159], [-4.559, -3.201, -7.155], [-1.521, -10.325, -6.804], [-4.558, -10.304, -6.79], [-3.038, -4.146, -6.782], [0.0, -4.15, -6.779], [-4.56, -7.051, -6.274], [-3.031, -0.948, -6.293], [-1.521, -7.056, -6.278], [-0.005, -0.941, -6.287], [-4.557, -10.775, -5.04], [-3.037, -4.652, -5.042], [-1.52, -10.778, -5.046], [-0.002, -4.655, -5.04], [-4.557, -7.505, -4.484], [-3.038, -1.377, -4.484], [-1.519, -7.505, -4.484], [0.0, -1.377, -4.484], [-4.557, -2.371, -4.196], [-3.038, -8.498, -4.196], [-1.519, -2.371, -4.196], [0.0, -8.498, -4.196], [-4.557, -4.28, -3.866], [-3.038, -10.408, -3.866], [-1.519, -4.28, -3.866], [0.0, -10.408, -3.866], [-4.557, -6.171, -3.178], [-3.038, -0.043, -3.178], [-1.519, -6.171, -3.178], [0.0, -0.043, -3.178], [-4.557, -10.242, -2.462], [-3.038, -4.115, -2.462], [-1.519, -10.242, -2.462], [0.0, -4.115, -2.462], [-4.557, -12.133, -1.775], [-3.038, -6.005, -1.775], [-1.519, -12.133, -1.775], [0.0, -6.005, -1.775], [-4.557, -1.787, -1.445], [-3.038, -7.915, -1.445], [-1.519, -1.787, -1.445], [0.0, -7.915, -1.445], [-4.557, -8.908, -1.156], [-3.038, -2.78, -1.156], [-1.519, -8.908, -1.156], [0.0, -2.78, -1.156], [-4.557, -5.652, -0.616], [-3.038, -11.78, -0.616], [-1.519, -5.652, -0.616], [0.0, -11.78, -0.616], [-4.557, -9.376, 0.616], [-3.038, -3.248, 0.616], [-1.519, -9.376, 0.616], [0.0, -3.248, 0.616], [-4.557, -6.119, 1.156], [-3.038, -12.247, 1.156], [-1.519, -6.119, 1.156], [0.0, -12.247, 1.156], [-4.557, -0.985, 1.445], [-3.038, -7.113, 1.445], [-1.519, -0.985, 1.445], [0.0, -7.113, 1.445], [-4.557, -2.894, 1.775], [-3.038, -9.022, 1.775], [-1.519, -2.894, 1.775], [0.0, -9.022, 1.775], [-4.557, -4.785, 2.462], [-3.038, -10.913, 2.462], [-1.519, -4.785, 2.462], [0.0, -10.913, 2.462], [-4.557, -8.857, 3.178], [-3.038, -2.729, 3.178], [-1.519, -8.857, 3.178], [0.0, -2.729, 3.178], [-4.557, -10.747, 3.866], [-3.038, -4.619, 3.866], [-1.519, -10.747, 3.866], [0.0, -4.619, 3.866], [-4.557, -0.401, 4.196], [-3.038, -6.529, 4.196], [-1.519, -0.401, 4.196], [0.0, -6.529, 4.196], [-4.557, -7.522, 4.484], [-3.038, -1.394, 4.484], [-1.519, -7.522, 4.484], [0.0, -1.394, 4.484], [-4.557, -4.269, 5.042], [-3.038, -10.346, 5.024], [-1.519, -4.269, 5.042], [0.0, -10.346, 5.024], [-4.558, -7.932, 6.297], [-3.038, -1.879, 6.26], [-1.52, -7.932, 6.297], [0.0, -1.878, 6.261], [-6.074, -10.857, 6.767], [-3.036, -10.857, 6.767], [-4.556, -4.743, 6.794], [-1.518, -4.743, 6.793], [-4.555, -11.838, 7.046], [-1.517, -11.838, 7.046], [0.001, -5.694, 7.187], [-3.037, -5.695, 7.185], [-1.519, -1.472, 7.399], [-4.557, -1.472, 7.399], [-3.039, -7.591, 7.454], [-0.0, -7.591, 7.453], [-3.038, -9.515, 8.095], [-0.001, -9.515, 8.095], [-1.519, -3.413, 8.118], [-4.558, -3.412, 8.119], [-3.039, -1.361, 8.787], [0.0, -1.361, 8.787], [-1.519, -7.491, 8.924], [-4.559, -7.49, 8.924], [-4.557, -9.44, 9.403], [-1.519, -9.44, 9.404], [-3.037, -3.227, 9.401], [0.001, -3.226, 9.401], [-1.522, -11.314, 9.708], [-4.56, -11.314, 9.708], [-3.038, -5.06, 9.989], [-6.076, -5.059, 9.992], [-0.003, -0.092, 10.24], [-3.041, -0.093, 10.24], [-1.518, -6.213, 10.362], [-4.556, -6.212, 10.362], [-3.034, -9.186, 10.711], [-6.072, -9.185, 10.711], [-4.554, -2.769, 10.699], [-1.515, -2.769, 10.698], [-3.03, -8.583, 12.221], [-6.068, -8.582, 12.221], [-4.552, -1.406, 12.362], [-1.515, -1.407, 12.361], [-1.502, -3.951, 12.334], [-4.546, -3.95, 12.335], [-1.509, -11.317, 12.586], [-4.547, -11.317, 12.586], [-4.547, -6.878, 12.971], [-1.51, -6.878, 12.971], [-3.026, -5.209, 13.63], [-6.064, -5.213, 13.633], [-1.51, -9.452, 13.989], [-4.548, -9.452, 13.988], [-6.068, -12.009, 14.311], [-3.027, -12.009, 14.311], [-3.027, -2.81, 14.426], [-6.066, -2.81, 14.426], [-6.066, -7.507, 15.313], [-3.029, -7.507, 15.314], [-1.509, -1.249, 15.344], [-4.547, -1.248, 15.335], [-1.507, -5.082, 15.521], [-4.544, -5.082, 15.519], [-6.066, -10.23, 15.848], [-3.025, -10.23, 15.848], [-4.546, -6.823, 17.174], [-1.507, -6.825, 17.174], [-4.545, -11.899, 17.132], [-1.506, -11.902, 17.144], [-6.063, -4.305, 17.196], [-3.023, -4.304, 17.198], [-4.547, -9.173, 17.289], [-1.508, -9.172, 17.288], [-4.544, -2.593, 17.257], [-1.505, -2.587, 17.277], [-6.049, -0.994, 18.363], [-3.04, -0.992, 18.362], [-4.544, -5.02, 18.867], [-1.504, -5.023, 18.863], [-6.061, -7.487, 19.058], [-3.026, -7.486, 19.058], [-6.063, -10.599, 19.236], [-3.025, -10.599, 19.236], [-6.063, -2.955, 19.928], [-3.021, -2.957, 19.913], [-4.544, -8.989, 20.059], [-1.507, -8.986, 20.049], [-4.544, -0.475, 20.224], [-1.504, -0.492, 20.192], [-6.062, -5.825, 20.712], [-3.025, -5.824, 20.713], [-4.516, -2.316, 21.774], [-1.513, -2.304, 21.817], [-4.542, -7.448, 21.916], [-1.508, -7.447, 21.902], [-6.096, -12.016, 21.892], [-2.991, -12.01, 21.888], [-4.545, -4.621, 21.964], [-1.506, -4.609, 21.96], [-4.547, -10.328, 21.968], [-1.505, -10.306, 21.965], [-6.061, -8.768, 23.208], [-3.029, -8.77, 23.209]]}, "structure_relaxed_in_r2scan": {"lattice_angstrom": [[-6.077, 0.0, 0.0], [0.0, -12.256, 0.0], [0.057, -1.824, 38.951]], "species": ["Mo", "Mo", "Mo", "Mo", "Mo", "Mo", "Mo", "Mo", "P", "P", "Mo", "Mo", "P", "P", "P", "P", "Mo", "Mo", "Mo", "Mo", "P", "P", "O", "O", "O", "O", "Ga", "Ga", "Ga", "Ga", "O", "O", "O", "O", "Ga", "Ga", "Ga", "Ga", "O", "O", "O", "O", "O", "O", "O", "O", "Ga", "Ga", "Ga", "Ga", "O", "O", "O", "O", "Ga", "Ga", "Ga", "Ga", "O", "O", "O", "O", "O", "O", "O", "O", "Ga", "Ga", "Ga", "Ga", "O", "O", "O", "O", "Ga", "Ga", "Ga", "Ga", "O", "O", "O", "O", "O", "O", "O", "O", "Ga", "Ga", "Ga", "Ga", "O", "O", "O", "O", "Ga", "Ga", "Ga", "Ga", "O", "O", "O", "O", "O", "O", "O", "O", "Ga", "Ga", "Ga", "Ga", "O", "O", "O", "O", "Ga", "Ga", "Ga", "Ga", "O", "O", "O", "O", "O", "O", "O", "O", "Ga", "Ga", "Ga", "Ga", "O", "O", "O", "O", "Ga", "Ga", "Ga", "Ga", "O", "O", "O", "O", "O", "O", "O", "O", "Ga", "Ga", "Ga", "Ga", "O", "O", "O", "O", "Ga", "Ga", "Ga", "Ga", "O", "O", "O", "O", "O", "O", "O", "O", "Ga", "Ga", "Ga", "Ga", "O", "O", "O", "O", "Ga", "Ga", "Ga", "Ga", "O", "O", "O", "O", "P", "P", "Mo", "Mo", "Mo", "Mo", "P", "P", "Mo", "Mo", "P", "P", "Mo", "Mo", "Mo", "Mo", "Mo", "Mo", "Mo", "Mo", "P", "P", "Mo", "Mo", "P", "P", "P", "P", "Mo", "Mo", "P", "P", "Mo", "Mo", "Mo", "Mo", "P", "P", "Mo", "Mo", "Mo", "Mo", "Mo", "Mo", "Mo", "Mo", "P", "P", "Mo", "Mo", "P", "P", "P", "P", "Mo", "Mo", "P", "P", "Mo", "Mo", "Mo", "Mo", "P", "P"], "cartesian_positions_angstrom": [[-4.615, -10.998, -15.458], [-1.585, -10.981, -15.346], [-6.09, -1.145, -15.128], [-3.161, -1.149, -15.174], [-0.065, -4.243, -15.008], [-3.088, -4.229, -14.976], [-3.095, -8.892, -14.272], [-0.062, -8.908, -14.254], [-1.587, -2.588, -14.238], [-4.626, -2.726, -13.949], [-1.567, -6.293, -13.82], [-4.612, -6.31, -13.796], [-5.915, -11.464, -13.528], [-3.319, -11.593, -13.529], [-4.602, -8.297, -12.513], [-1.562, -8.238, -12.514], [-1.055, -1.089, -12.343], [-1.645, -10.645, -12.356], [-4.686, -0.998, -12.349], [-1.585, -3.734, -12.235], [-6.077, -5.42, -12.197], [-3.146, -5.438, -12.215], [-1.462, -12.043, -10.744], [-3.11, -6.042, -10.654], [-6.069, -6.049, -10.644], [-4.512, -12.174, -10.592], [-3.143, -2.624, -10.38], [-6.06, -2.624, -10.319], [-4.534, -8.851, -10.241], [-1.487, -8.794, -10.175], [-1.555, -3.819, -9.975], [-2.995, -9.9, -9.986], [-6.06, -9.868, -9.896], [-4.605, -3.737, -9.836], [-3.027, -11.802, -9.473], [-6.02, -11.778, -9.472], [-1.54, -5.63, -9.416], [-4.58, -5.595, -9.408], [-3.01, -1.442, -8.832], [-4.556, -7.56, -8.826], [-1.526, -7.525, -8.814], [-0.009, -1.428, -8.796], [-1.511, -11.608, -8.135], [-4.541, -11.612, -8.079], [-0.011, -5.499, -8.079], [-3.049, -5.494, -8.084], [-1.511, -1.286, -7.454], [-4.552, -1.277, -7.441], [-3.052, -7.409, -7.414], [-6.073, -7.411, -7.412], [-1.515, -3.197, -7.129], [-3.037, -9.312, -7.124], [-0.005, -9.309, -7.099], [-4.556, -3.175, -7.076], [-1.522, -10.304, -6.802], [-4.558, -10.286, -6.786], [-3.037, -4.143, -6.785], [0.004, -4.146, -6.783], [-4.561, -7.05, -6.258], [-3.027, -0.929, -6.269], [-1.524, -7.055, -6.263], [0.001, -0.918, -6.261], [-4.556, -10.754, -5.02], [-3.036, -4.637, -5.023], [-1.521, -10.755, -5.028], [-0.001, -4.639, -5.022], [-4.557, -7.505, -4.484], [-3.038, -1.377, -4.484], [-1.519, -7.505, -4.484], [0.0, -1.377, -4.484], [-4.557, -2.371, -4.196], [-3.038, -8.498, -4.196], [-1.519, -2.371, -4.196], [0.0, -8.498, -4.196], [-4.557, -4.28, -3.866], [-3.038, -10.408, -3.866], [-1.519, -4.28, -3.866], [0.0, -10.408, -3.866], [-4.557, -6.171, -3.178], [-3.038, -0.043, -3.178], [-1.519, -6.171, -3.178], [0.0, -0.043, -3.178], [-4.557, -10.242, -2.462], [-3.038, -4.115, -2.462], [-1.519, -10.242, -2.462], [0.0, -4.115, -2.462], [-4.557, -12.133, -1.775], [-3.038, -6.005, -1.775], [-1.519, -12.133, -1.775], [0.0, -6.005, -1.775], [-4.557, -1.787, -1.445], [-3.038, -7.915, -1.445], [-1.519, -1.787, -1.445], [0.0, -7.915, -1.445], [-4.557, -8.908, -1.156], [-3.038, -2.78, -1.156], [-1.519, -8.908, -1.156], [0.0, -2.78, -1.156], [-4.557, -5.652, -0.616], [-3.038, -11.78, -0.616], [-1.519, -5.652, -0.616], [0.0, -11.78, -0.616], [-4.557, -9.376, 0.616], [-3.038, -3.248, 0.616], [-1.519, -9.376, 0.616], [0.0, -3.248, 0.616], [-4.557, -6.119, 1.156], [-3.038, -12.247, 1.156], [-1.519, -6.119, 1.156], [0.0, -12.247, 1.156], [-4.557, -0.985, 1.445], [-3.038, -7.113, 1.445], [-1.519, -0.985, 1.445], [0.0, -7.113, 1.445], [-4.557, -2.894, 1.775], [-3.038, -9.022, 1.775], [-1.519, -2.894, 1.775], [0.0, -9.022, 1.775], [-4.557, -4.785, 2.462], [-3.038, -10.913, 2.462], [-1.519, -4.785, 2.462], [0.0, -10.913, 2.462], [-4.557, -8.857, 3.178], [-3.038, -2.729, 3.178], [-1.519, -8.857, 3.178], [0.0, -2.729, 3.178], [-4.557, -10.747, 3.866], [-3.038, -4.619, 3.866], [-1.519, -10.747, 3.866], [0.0, -4.619, 3.866], [-4.557, -0.401, 4.196], [-3.038, -6.529, 4.196], [-1.519, -0.401, 4.196], [0.0, -6.529, 4.196], [-4.557, -7.522, 4.484], [-3.038, -1.394, 4.484], [-1.519, -7.522, 4.484], [0.0, -1.394, 4.484], [-4.561, -4.289, 5.031], [-3.038, -10.358, 5.01], [-1.516, -4.289, 5.031], [-0.0, -10.364, 5.012], [-4.561, -7.94, 6.281], [-3.038, -1.895, 6.239], [-1.516, -7.94, 6.281], [0.0, -1.89, 6.24], [-6.077, -10.867, 6.776], [-3.038, -10.857, 6.774], [-4.56, -4.755, 6.799], [-1.517, -4.756, 6.799], [-4.554, -11.852, 6.989], [-1.523, -11.852, 6.988], [-0.0, -5.7, 7.207], [-3.039, -5.713, 7.133], [-1.522, -1.476, 7.403], [-4.555, -1.477, 7.403], [-3.038, -7.606, 7.458], [-0.0, -7.612, 7.462], [-3.039, -9.515, 8.084], [0.0, -9.525, 8.086], [-1.509, -3.422, 8.105], [-4.568, -3.421, 8.104], [-3.038, -1.368, 8.755], [-0.001, -1.349, 8.747], [-1.515, -7.498, 8.886], [-4.562, -7.499, 8.885], [-4.561, -9.467, 9.42], [-1.517, -9.464, 9.42], [-3.038, -3.243, 9.4], [-0.001, -3.184, 9.39], [-1.519, -11.33, 9.671], [-4.558, -11.332, 9.674], [-3.043, -5.088, 9.932], [-6.075, -4.922, 10.269], [-0.002, -0.09, 10.262], [-3.037, -0.099, 10.253], [-1.559, -6.264, 10.4], [-4.521, -6.269, 10.397], [-3.039, -9.235, 10.698], [-6.077, -9.202, 10.71], [-4.539, -2.773, 10.67], [-1.541, -2.778, 10.674], [-3.039, -8.646, 12.22], [-6.078, -8.59, 12.229], [-4.547, -1.388, 12.32], [-1.529, -1.38, 12.318], [-1.329, -4.026, 12.246], [-4.754, -4.036, 12.229], [-1.516, -11.345, 12.609], [-4.558, -11.348, 12.608], [-4.509, -6.94, 12.903], [-1.572, -6.941, 12.905], [-3.042, -5.126, 13.418], [-6.077, -5.392, 13.655], [-1.512, -9.51, 14.032], [-4.564, -9.51, 14.028], [-6.074, -12.071, 14.325], [-3.037, -12.049, 14.338], [-3.036, -2.819, 14.301], [-6.072, -2.827, 14.296], [-6.079, -7.518, 15.265], [-3.04, -7.538, 15.317], [-1.518, -1.322, 15.356], [-4.554, -1.321, 15.358], [-1.546, -5.083, 15.412], [-4.532, -5.083, 15.416], [-6.075, -10.273, 15.877], [-3.042, -10.266, 15.882], [-4.569, -6.833, 17.127], [-1.513, -6.831, 17.126], [-4.563, -11.945, 17.19], [-1.515, -11.949, 17.182], [-6.08, -4.345, 17.109], [-3.036, -4.34, 17.146], [-4.563, -9.193, 17.286], [-1.517, -9.196, 17.282], [-4.558, -2.632, 17.302], [-1.521, -2.63, 17.304], [-6.072, -1.038, 18.408], [-3.046, -1.035, 18.399], [-4.56, -5.062, 18.839], [-1.513, -5.061, 18.845], [-6.08, -7.529, 19.059], [-3.037, -7.528, 19.059], [-6.08, -10.614, 19.208], [-3.038, -10.615, 19.195], [-6.086, -2.981, 19.942], [-3.035, -2.984, 19.939], [-4.556, -9.005, 20.097], [-1.523, -9.011, 20.107], [-4.561, -0.476, 20.242], [-1.523, -0.485, 20.215], [-6.076, -5.779, 20.658], [-3.042, -5.778, 20.658], [-4.547, -2.328, 21.793], [-1.51, -2.305, 21.821], [-4.562, -7.434, 21.95], [-1.531, -7.435, 21.963], [-6.105, -12.032, 21.914], [-3.017, -12.029, 21.91], [-4.562, -4.66, 22.02], [-1.519, -4.647, 22.002], [-4.564, -10.326, 22.032], [-1.524, -10.322, 22.066], [-6.074, -8.744, 23.237], [-3.05, -8.742, 23.237]]}}, {"contact_face": "(101)", "contact_strains_percent": [-5.1, -6.7], "area_angstrom2": 74.5, "formula": "Ga64Mo54O96P36", "electron_barrier_eV": 0.45, "hole_barrier_eV": 3.74, "interface_energy_J_per_m2": 1.51, "rough_electron_barriers_at_the_semiconductors_upper_and_lower_faces_from_the_field_in_its_middle_eV": [0.24, 0.66], "k_mesh": [4, 2, 1], "largest_force_eV_per_angstrom": 0.039, "relaxation_settled": true, "thickest_mixed_layer_angstrom": 0.0, "contact_atoms": 90, "contact_atoms_over_3.6_angstrom_from_the_semiconductors": 66, "structure_from_the_learned_potential": {"lattice_angstrom": [[-6.077, 0.0, 0.0], [0.0, -12.256, 0.0], [-3.032, 5.643, 39.724]], "species": ["Mo", "Mo", "P", "P", "Mo", "Mo", "P", "P", "P", "P", "Mo", "Mo", "Mo", "Mo", "P", "P", "Mo", "Mo", "P", "P", "O", "O", "O", "O", "Ga", "Ga", "Ga", "Ga", "O", "O", "O", "O", "Ga", "Ga", "Ga", "Ga", "O", "O", "O", "O", "O", "O", "O", "O", "Ga", "Ga", "Ga", "Ga", "O", "O", "O", "O", "Ga", "Ga", "Ga", "Ga", "O", "O", "O", "O", "O", "O", "O", "O", "Ga", "Ga", "Ga", "Ga", "O", "O", "O", "O", "Ga", "Ga", "Ga", "Ga", "O", "O", "O", "O", "O", "O", "O", "O", "Ga", "Ga", "Ga", "Ga", "O", "O", "O", "O", "Ga", "Ga", "Ga", "Ga", "O", "O", "O", "O", "O", "O", "O", "O", "Ga", "Ga", "Ga", "Ga", "O", "O", "O", "O", "Ga", "Ga", "Ga", "Ga", "O", "O", "O", "O", "O", "O", "O", "O", "Ga", "Ga", "Ga", "Ga", "O", "O", "O", "O", "Ga", "Ga", "Ga", "Ga", "O", "O", "O", "O", "O", "O", "O", "O", "Ga", "Ga", "Ga", "Ga", "O", "O", "O", "O", "Ga", "Ga", "Ga", "Ga", "O", "O", "O", "O", "O", "O", "O", "O", "Ga", "Ga", "Ga", "Ga", "O", "O", "Ga", "Ga", "O", "O", "Ga", "Ga", "O", "O", "O", "O", "Mo", "Mo", "P", "P", "P", "P", "Mo", "Mo", "Mo", "Mo", "P", "P", "Mo", "Mo", "Mo", "Mo", "Mo", "Mo", "Mo", "Mo", "P", "P", "Mo", "Mo", "P", "P", "P", "P", "Mo", "Mo", "P", "P", "Mo", "Mo", "Mo", "Mo", "P", "P", "Mo", "Mo", "Mo", "Mo", "Mo", "Mo", "Mo", "Mo", "P", "P", "Mo", "Mo", "P", "P", "P", "P", "Mo", "Mo", "P", "P", "Mo", "Mo", "Mo", "Mo", "P", "P", "Mo", "Mo", "Mo", "Mo", "Mo", "Mo"], "cartesian_positions_angstrom": [[-3.032, -0.265, -14.97], [-6.07, -0.234, -14.953], [-4.56, -6.615, -14.867], [-1.515, -6.614, -14.867], [-1.513, -2.86, -14.602], [-4.557, -2.861, -14.603], [-3.036, -9.829, -14.091], [-6.073, -9.936, -13.974], [-4.566, -1.015, -13.276], [-1.509, -1.013, -13.277], [-4.553, -5.122, -13.14], [-1.518, -5.122, -13.14], [-4.562, -8.15, -12.998], [-1.509, -8.15, -12.998], [-6.072, -3.329, -12.667], [-3.034, -3.323, -12.667], [-1.642, -11.124, -12.66], [-4.431, -11.125, -12.662], [-3.036, -6.629, -11.973], [0.002, -6.621, -11.97], [-4.551, -11.693, -10.781], [-1.536, -11.694, -10.782], [-3.037, -6.147, -10.444], [-6.076, -6.142, -10.442], [-1.52, -8.828, -10.305], [-4.56, -8.829, -10.306], [-6.075, -2.816, -10.272], [-3.037, -2.813, -10.267], [-4.556, -3.83, -9.883], [-1.518, -3.829, -9.883], [-6.079, -9.745, -9.724], [-3.04, -9.737, -9.717], [-0.004, -11.643, -9.546], [-3.042, -11.638, -9.523], [-4.559, -5.67, -9.248], [-1.521, -5.67, -9.247], [-6.078, -1.38, -9.067], [-3.04, -1.385, -9.054], [-1.519, -7.566, -8.77], [-4.559, -7.568, -8.772], [-4.56, -11.649, -8.14], [-1.519, -11.65, -8.14], [-3.04, -5.467, -8.021], [-0.0, -5.467, -8.02], [-4.557, -1.249, -7.486], [-1.521, -1.25, -7.486], [-3.04, -7.498, -7.395], [-6.078, -7.496, -7.394], [-1.519, -3.149, -7.188], [-4.558, -3.149, -7.187], [-0.001, -9.368, -7.034], [-3.039, -9.369, -7.032], [-4.559, -10.346, -6.776], [-1.519, -10.346, -6.776], [-3.039, -4.093, -6.761], [-0.0, -4.094, -6.76], [-4.558, -7.06, -6.261], [-3.039, -0.955, -6.318], [-1.52, -7.06, -6.262], [-0.0, -0.957, -6.321], [-4.558, -10.83, -5.019], [-3.039, -4.616, -5.032], [-1.519, -10.83, -5.019], [-0.0, -4.617, -5.032], [-4.557, -7.505, -4.484], [-3.038, -1.377, -4.484], [-1.519, -7.505, -4.484], [0.0, -1.377, -4.484], [-4.557, -2.371, -4.196], [-3.038, -8.498, -4.196], [-1.519, -2.371, -4.196], [0.0, -8.498, -4.196], [-4.557, -4.28, -3.866], [-3.038, -10.408, -3.866], [-1.519, -4.28, -3.866], [0.0, -10.408, -3.866], [-4.557, -6.171, -3.178], [-3.038, -0.043, -3.178], [-1.519, -6.171, -3.178], [0.0, -0.043, -3.178], [-4.557, -10.242, -2.462], [-3.038, -4.115, -2.462], [-1.519, -10.242, -2.462], [0.0, -4.115, -2.462], [-4.557, -12.133, -1.775], [-3.038, -6.005, -1.775], [-1.519, -12.133, -1.775], [0.0, -6.005, -1.775], [-4.557, -1.787, -1.445], [-3.038, -7.915, -1.445], [-1.519, -1.787, -1.445], [0.0, -7.915, -1.445], [-4.557, -8.908, -1.156], [-3.038, -2.78, -1.156], [-1.519, -8.908, -1.156], [0.0, -2.78, -1.156], [-4.557, -5.652, -0.616], [-3.038, -11.78, -0.616], [-1.519, -5.652, -0.616], [0.0, -11.78, -0.616], [-4.557, -9.376, 0.616], [-3.038, -3.248, 0.616], [-1.519, -9.376, 0.616], [0.0, -3.248, 0.616], [-4.557, -6.119, 1.156], [-3.038, -12.247, 1.156], [-1.519, -6.119, 1.156], [0.0, -12.247, 1.156], [-4.557, -0.985, 1.445], [-3.038, -7.113, 1.445], [-1.519, -0.985, 1.445], [0.0, -7.113, 1.445], [-4.557, -2.894, 1.775], [-3.038, -9.022, 1.775], [-1.519, -2.894, 1.775], [0.0, -9.022, 1.775], [-4.557, -4.785, 2.462], [-3.038, -10.913, 2.462], [-1.519, -4.785, 2.462], [0.0, -10.913, 2.462], [-4.557, -8.857, 3.178], [-3.038, -2.729, 3.178], [-1.519, -8.857, 3.178], [0.0, -2.729, 3.178], [-4.557, -10.747, 3.866], [-3.038, -4.619, 3.866], [-1.519, -10.747, 3.866], [0.0, -4.619, 3.866], [-4.557, -0.401, 4.196], [-3.038, -6.529, 4.196], [-1.519, -0.401, 4.196], [0.0, -6.529, 4.196], [-4.557, -7.522, 4.484], [-3.038, -1.394, 4.484], [-1.519, -7.522, 4.484], [0.0, -1.394, 4.484], [-4.557, -4.245, 5.036], [-3.038, -10.375, 5.045], [-1.519, -4.245, 5.036], [0.0, -10.375, 5.044], [-4.558, -7.995, 6.275], [-3.038, -1.835, 6.278], [-1.519, -7.995, 6.275], [0.001, -1.836, 6.278], [-1.518, -4.718, 6.788], [-4.556, -4.718, 6.788], [-3.036, -10.865, 6.794], [0.002, -10.866, 6.793], [-6.075, -5.715, 7.101], [-3.037, -5.715, 7.101], [-1.518, -11.817, 7.168], [-4.555, -11.817, 7.168], [-0.0, -7.614, 7.398], [-3.038, -7.614, 7.397], [-1.518, -1.472, 7.43], [-4.557, -1.472, 7.431], [-4.556, -3.4, 8.127], [-1.519, -3.399, 8.127], [-3.038, -9.519, 8.134], [-6.076, -9.519, 8.132], [-4.555, -7.484, 8.85], [-1.518, -7.484, 8.85], [-3.038, -1.348, 8.834], [0.0, -1.347, 8.835], [-1.518, -9.397, 9.437], [-4.557, -9.397, 9.437], [-6.075, -3.219, 9.465], [-3.036, -3.219, 9.465], [-3.035, -5.13, 9.773], [0.003, -5.13, 9.774], [-4.555, -6.12, 10.114], [-1.516, -6.12, 10.114], [-1.519, -11.212, 9.981], [-4.556, -11.212, 9.981], [0.001, -0.09, 10.326], [-3.037, -0.091, 10.325], [-6.072, -8.881, 10.713], [-3.034, -8.882, 10.712], [-4.553, -3.026, 10.765], [-1.515, -3.026, 10.765], [-1.511, -1.465, 12.22], [-4.549, -1.465, 12.22], [-3.034, -9.204, 12.322], [-6.072, -9.204, 12.322], [-4.552, -6.32, 12.45], [-1.514, -6.32, 12.45], [-1.52, -3.847, 12.704], [-4.559, -3.847, 12.704], [-4.552, -10.818, 13.328], [-1.514, -10.818, 13.328], [-3.032, -0.325, 13.704], [-6.071, -0.325, 13.704], [-4.55, -8.161, 13.911], [-1.513, -8.161, 13.911], [-3.034, -5.687, 14.272], [-6.073, -5.687, 14.272], [-3.033, -2.587, 14.594], [-6.072, -2.587, 14.594], [-3.029, -10.066, 15.501], [-6.068, -10.066, 15.5], [-4.553, -4.205, 15.411], [-1.515, -4.205, 15.411], [-1.51, -0.241, 15.712], [-4.548, -0.241, 15.712], [-3.033, -7.521, 15.878], [-6.071, -7.521, 15.878], [-4.55, -10.794, 17.354], [-1.51, -10.794, 17.354], [-4.546, -5.818, 17.173], [-1.508, -5.818, 17.173], [-3.03, -1.123, 17.314], [-6.068, -1.123, 17.314], [-4.553, -8.424, 17.538], [-1.514, -8.424, 17.538], [-4.548, -2.857, 17.355], [-1.51, -2.857, 17.355], [-3.029, -4.466, 18.449], [-6.068, -4.466, 18.448], [-4.55, -0.398, 18.984], [-1.511, -0.398, 18.984], [-3.031, -10.159, 19.218], [-6.069, -10.16, 19.219], [-3.028, -7.038, 19.402], [-6.067, -7.038, 19.402], [-3.028, -2.46, 20.03], [-6.066, -2.462, 20.029], [-4.549, -8.658, 20.22], [-1.511, -8.658, 20.22], [-4.55, -4.909, 20.327], [-1.509, -4.908, 20.327], [-3.03, -11.856, 20.835], [-6.068, -11.858, 20.839], [-4.546, -3.107, 21.922], [-1.521, -3.107, 21.922], [-4.545, -10.217, 22.042], [-1.509, -10.217, 22.042], [-3.029, -5.6, 22.052], [-6.067, -5.6, 22.056], [-4.546, -0.817, 22.078], [-1.516, -0.817, 22.078], [-4.546, -7.304, 22.116], [-1.511, -7.304, 22.116], [-3.028, -8.866, 23.292], [-6.067, -8.873, 23.291], [-4.551, -4.814, 23.706], [-1.51, -4.814, 23.706], [-3.03, -2.492, 23.95], [-6.069, -2.462, 23.913], [-3.029, -11.6, 24.003], [-6.067, -11.596, 24.004]]}, "structure_relaxed_in_r2scan": {"lattice_angstrom": [[-6.077, 0.0, 0.0], [0.0, -12.256, 0.0], [-3.035, 5.748, 39.699]], "species": ["Mo", "Mo", "P", "P", "Mo", "Mo", "P", "P", "P", "P", "Mo", "Mo", "Mo", "Mo", "P", "P", "Mo", "Mo", "P", "P", "O", "O", "O", "O", "Ga", "Ga", "Ga", "Ga", "O", "O", "O", "O", "Ga", "Ga", "Ga", "Ga", "O", "O", "O", "O", "O", "O", "O", "O", "Ga", "Ga", "Ga", "Ga", "O", "O", "O", "O", "Ga", "Ga", "Ga", "Ga", "O", "O", "O", "O", "O", "O", "O", "O", "Ga", "Ga", "Ga", "Ga", "O", "O", "O", "O", "Ga", "Ga", "Ga", "Ga", "O", "O", "O", "O", "O", "O", "O", "O", "Ga", "Ga", "Ga", "Ga", "O", "O", "O", "O", "Ga", "Ga", "Ga", "Ga", "O", "O", "O", "O", "O", "O", "O", "O", "Ga", "Ga", "Ga", "Ga", "O", "O", "O", "O", "Ga", "Ga", "Ga", "Ga", "O", "O", "O", "O", "O", "O", "O", "O", "Ga", "Ga", "Ga", "Ga", "O", "O", "O", "O", "Ga", "Ga", "Ga", "Ga", "O", "O", "O", "O", "O", "O", "O", "O", "Ga", "Ga", "Ga", "Ga", "O", "O", "O", "O", "Ga", "Ga", "Ga", "Ga", "O", "O", "O", "O", "O", "O", "O", "O", "Ga", "Ga", "Ga", "Ga", "O", "O", "Ga", "Ga", "O", "O", "Ga", "Ga", "O", "O", "O", "O", "Mo", "Mo", "P", "P", "P", "P", "Mo", "Mo", "Mo", "Mo", "P", "P", "Mo", "Mo", "Mo", "Mo", "Mo", "Mo", "Mo", "Mo", "P", "P", "Mo", "Mo", "P", "P", "P", "P", "Mo", "Mo", "P", "P", "Mo", "Mo", "Mo", "Mo", "P", "P", "Mo", "Mo", "Mo", "Mo", "Mo", "Mo", "Mo", "Mo", "P", "P", "Mo", "Mo", "P", "P", "P", "P", "Mo", "Mo", "P", "P", "Mo", "Mo", "Mo", "Mo", "P", "P", "Mo", "Mo", "Mo", "Mo", "Mo", "Mo"], "cartesian_positions_angstrom": [[-3.038, -0.387, -14.908], [-6.076, -0.388, -14.909], [-4.557, -6.669, -14.811], [-1.519, -6.669, -14.811], [-1.519, -2.952, -14.598], [-4.557, -2.952, -14.598], [-3.038, -9.94, -13.997], [-6.076, -9.936, -14.0], [-4.557, -1.153, -13.188], [-1.519, -1.153, -13.188], [-4.557, -5.172, -13.072], [-1.519, -5.172, -13.072], [-4.557, -8.185, -12.926], [-1.519, -8.185, -12.926], [-6.076, -3.38, -12.642], [-3.038, -3.381, -12.642], [-1.516, -11.202, -12.73], [-4.56, -11.202, -12.73], [-3.038, -6.694, -11.931], [0.0, -6.695, -11.931], [-4.558, -11.686, -10.774], [-1.518, -11.686, -10.774], [-3.038, -6.123, -10.424], [-6.076, -6.122, -10.424], [-1.519, -8.852, -10.301], [-4.557, -8.852, -10.301], [-6.076, -2.816, -10.266], [-3.038, -2.815, -10.266], [-4.557, -3.814, -9.827], [-1.519, -3.814, -9.827], [-6.076, -9.738, -9.674], [-3.038, -9.737, -9.674], [0.0, -11.642, -9.56], [-3.038, -11.641, -9.562], [-4.557, -5.654, -9.239], [-1.519, -5.654, -9.239], [-6.077, -1.382, -9.022], [-3.039, -1.38, -9.023], [-1.52, -7.554, -8.74], [-4.556, -7.554, -8.74], [-4.558, -11.636, -8.126], [-1.519, -11.636, -8.126], [-3.038, -5.456, -7.998], [0.0, -5.455, -7.998], [-4.558, -1.232, -7.498], [-1.519, -1.232, -7.498], [-3.038, -7.481, -7.396], [-6.076, -7.481, -7.397], [-1.519, -3.127, -7.135], [-4.557, -3.126, -7.135], [-0.0, -9.348, -6.98], [-3.038, -9.348, -6.98], [-4.557, -10.338, -6.781], [-1.519, -10.338, -6.781], [-3.038, -4.078, -6.757], [0.0, -4.078, -6.757], [-4.558, -7.047, -6.242], [-3.038, -0.946, -6.303], [-1.518, -7.047, -6.242], [-0.0, -0.946, -6.303], [-4.557, -10.811, -5.005], [-3.038, -4.604, -5.017], [-1.519, -10.811, -5.005], [0.0, -4.604, -5.017], [-4.557, -7.505, -4.484], [-3.038, -1.377, -4.484], [-1.519, -7.505, -4.484], [0.0, -1.377, -4.484], [-4.557, -2.371, -4.196], [-3.038, -8.498, -4.196], [-1.519, -2.371, -4.196], [0.0, -8.498, -4.196], [-4.557, -4.28, -3.866], [-3.038, -10.408, -3.866], [-1.519, -4.28, -3.866], [0.0, -10.408, -3.866], [-4.557, -6.171, -3.178], [-3.038, -0.043, -3.178], [-1.519, -6.171, -3.178], [0.0, -0.043, -3.178], [-4.557, -10.242, -2.462], [-3.038, -4.115, -2.462], [-1.519, -10.242, -2.462], [0.0, -4.115, -2.462], [-4.557, -12.133, -1.775], [-3.038, -6.005, -1.775], [-1.519, -12.133, -1.775], [0.0, -6.005, -1.775], [-4.557, -1.787, -1.445], [-3.038, -7.915, -1.445], [-1.519, -1.787, -1.445], [0.0, -7.915, -1.445], [-4.557, -8.908, -1.156], [-3.038, -2.78, -1.156], [-1.519, -8.908, -1.156], [0.0, -2.78, -1.156], [-4.557, -5.652, -0.616], [-3.038, -11.78, -0.616], [-1.519, -5.652, -0.616], [0.0, -11.78, -0.616], [-4.557, -9.376, 0.616], [-3.038, -3.248, 0.616], [-1.519, -9.376, 0.616], [0.0, -3.248, 0.616], [-4.557, -6.119, 1.156], [-3.038, -12.247, 1.156], [-1.519, -6.119, 1.156], [0.0, -12.247, 1.156], [-4.557, -0.985, 1.445], [-3.038, -7.113, 1.445], [-1.519, -0.985, 1.445], [0.0, -7.113, 1.445], [-4.557, -2.894, 1.775], [-3.038, -9.022, 1.775], [-1.519, -2.894, 1.775], [0.0, -9.022, 1.775], [-4.557, -4.785, 2.462], [-3.038, -10.913, 2.462], [-1.519, -4.785, 2.462], [0.0, -10.913, 2.462], [-4.557, -8.857, 3.178], [-3.038, -2.729, 3.178], [-1.519, -8.857, 3.178], [0.0, -2.729, 3.178], [-4.557, -10.747, 3.866], [-3.038, -4.619, 3.866], [-1.519, -10.747, 3.866], [0.0, -4.619, 3.866], [-4.557, -0.401, 4.196], [-3.038, -6.529, 4.196], [-1.519, -0.401, 4.196], [0.0, -6.529, 4.196], [-4.557, -7.522, 4.484], [-3.038, -1.394, 4.484], [-1.519, -7.522, 4.484], [0.0, -1.394, 4.484], [-4.557, -4.266, 5.022], [-3.038, -10.397, 5.034], [-1.519, -4.266, 5.022], [0.0, -10.397, 5.034], [-4.557, -8.012, 6.255], [-3.038, -1.852, 6.257], [-1.518, -8.012, 6.255], [0.001, -1.852, 6.257], [-1.518, -4.742, 6.788], [-4.557, -4.742, 6.788], [-3.037, -10.875, 6.804], [0.001, -10.876, 6.804], [-6.076, -5.743, 7.057], [-3.038, -5.743, 7.057], [-1.518, -11.843, 7.117], [-4.556, -11.843, 7.117], [0.001, -7.638, 7.404], [-3.037, -7.638, 7.403], [-1.518, -1.502, 7.434], [-4.556, -1.502, 7.434], [-4.556, -3.419, 8.101], [-1.518, -3.419, 8.101], [-3.037, -9.532, 8.129], [-6.075, -9.533, 8.129], [-4.555, -7.497, 8.811], [-1.518, -7.497, 8.811], [-3.036, -1.368, 8.807], [0.002, -1.368, 8.807], [-1.518, -9.388, 9.462], [-4.556, -9.388, 9.462], [-6.075, -3.249, 9.463], [-3.036, -3.249, 9.463], [-3.036, -5.152, 9.745], [0.002, -5.152, 9.745], [-4.555, -6.142, 10.116], [-1.517, -6.142, 10.116], [-1.517, -11.215, 9.924], [-4.556, -11.215, 9.924], [0.002, -0.077, 10.306], [-3.036, -0.077, 10.306], [-6.074, -8.868, 10.729], [-3.036, -8.868, 10.729], [-4.555, -3.049, 10.751], [-1.517, -3.049, 10.751], [-1.516, -1.445, 12.189], [-4.555, -1.445, 12.189], [-3.035, -9.199, 12.348], [-6.074, -9.199, 12.348], [-4.554, -6.324, 12.429], [-1.516, -6.324, 12.429], [-1.515, -3.856, 12.727], [-4.555, -3.856, 12.727], [-4.554, -10.807, 13.31], [-1.516, -10.807, 13.31], [-3.035, -0.318, 13.617], [-6.074, -0.318, 13.617], [-4.555, -8.139, 13.972], [-1.516, -8.139, 13.972], [-3.035, -5.664, 14.222], [-6.073, -5.664, 14.222], [-3.035, -2.573, 14.558], [-6.073, -2.572, 14.559], [-3.035, -10.036, 15.508], [-6.073, -10.036, 15.509], [-4.554, -4.177, 15.413], [-1.516, -4.177, 15.413], [-1.516, -0.202, 15.624], [-4.554, -0.202, 15.624], [-3.035, -7.447, 15.909], [-6.073, -7.447, 15.91], [-4.553, -10.789, 17.329], [-1.516, -10.789, 17.329], [-4.554, -5.736, 17.235], [-1.515, -5.736, 17.235], [-3.035, -1.067, 17.253], [-6.073, -1.066, 17.253], [-4.554, -8.427, 17.472], [-1.516, -8.427, 17.472], [-4.554, -2.8, 17.343], [-1.515, -2.8, 17.343], [-3.034, -4.399, 18.503], [-6.073, -4.399, 18.503], [-4.554, -0.368, 18.971], [-1.516, -0.368, 18.971], [-3.035, -10.13, 19.196], [-6.073, -10.13, 19.195], [-3.034, -7.015, 19.326], [-6.073, -7.015, 19.326], [-3.034, -2.455, 20.07], [-6.073, -2.455, 20.07], [-4.554, -8.631, 20.206], [-1.515, -8.631, 20.206], [-4.554, -4.919, 20.354], [-1.515, -4.919, 20.354], [-3.034, -11.872, 20.801], [-6.073, -11.873, 20.8], [-4.554, -3.102, 21.952], [-1.515, -3.102, 21.952], [-4.553, -10.217, 22.015], [-1.515, -10.217, 22.015], [-3.034, -5.569, 22.098], [-6.073, -5.568, 22.098], [-4.554, -0.774, 22.106], [-1.515, -0.774, 22.106], [-4.554, -7.287, 22.114], [-1.515, -7.287, 22.114], [-3.034, -8.86, 23.27], [-6.073, -8.86, 23.27], [-4.553, -4.831, 23.765], [-1.515, -4.832, 23.765], [-3.034, -2.433, 23.979], [-6.073, -2.434, 23.98], [-3.034, -11.561, 24.006], [-6.073, -11.561, 24.006]]}}, {"contact_face": "(001)", "contact_strains_percent": [-5.1, -6.3], "area_angstrom2": 74.5, "formula": "Ga64Mo46O96P32", "electron_barrier_eV": 0.43, "hole_barrier_eV": 3.76, "interface_energy_J_per_m2": 1.51, "rough_electron_barriers_at_the_semiconductors_upper_and_lower_faces_from_the_field_in_its_middle_eV": [1.04, -0.18], "k_mesh": [4, 2, 1], "largest_force_eV_per_angstrom": 0.051, "relaxation_settled": true, "thickest_mixed_layer_angstrom": 0.0, "contact_atoms": 78, "contact_atoms_over_3.6_angstrom_from_the_semiconductors": 54, "structure_from_the_learned_potential": {"lattice_angstrom": [[-6.077, 0.0, 0.0], [0.0, -12.256, 0.0], [0.006, -4.343, 37.485]], "species": ["Mo", "Mo", "Mo", "Mo", "Mo", "Mo", "Mo", "Mo", "P", "P", "P", "P", "Mo", "Mo", "Mo", "Mo", "P", "P", "P", "P", "Mo", "Mo", "O", "O", "O", "O", "Ga", "Ga", "Ga", "Ga", "O", "O", "O", "O", "Ga", "Ga", "Ga", "Ga", "O", "O", "O", "O", "O", "O", "O", "O", "Ga", "Ga", "Ga", "Ga", "O", "O", "O", "O", "Ga", "Ga", "Ga", "Ga", "O", "O", "O", "O", "O", "O", "O", "O", "Ga", "Ga", "Ga", "Ga", "O", "O", "O", "O", "Ga", "Ga", "Ga", "Ga", "O", "O", "O", "O", "O", "O", "O", "O", "Ga", "Ga", "Ga", "Ga", "O", "O", "O", "O", "Ga", "Ga", "Ga", "Ga", "O", "O", "O", "O", "O", "O", "O", "O", "Ga", "Ga", "Ga", "Ga", "O", "O", "O", "O", "Ga", "Ga", "Ga", "Ga", "O", "O", "O", "O", "O", "O", "O", "O", "Ga", "Ga", "Ga", "Ga", "O", "O", "O", "O", "Ga", "Ga", "Ga", "Ga", "O", "O", "O", "O", "O", "O", "O", "O", "Ga", "Ga", "Ga", "Ga", "O", "O", "O", "O", "Ga", "Ga", "Ga", "Ga", "O", "O", "O", "O", "O", "O", "O", "O", "Ga", "Ga", "Ga", "Ga", "O", "O", "O", "O", "Ga", "Ga", "Ga", "Ga", "O", "O", "O", "O", "P", "P", "P", "P", "Mo", "Mo", "Mo", "Mo", "Mo", "Mo", "Mo", "Mo", "P", "P", "P", "P", "Mo", "Mo", "Mo", "Mo", "Mo", "Mo", "Mo", "Mo", "P", "P", "P", "P", "P", "P", "P", "P", "Mo", "Mo", "Mo", "Mo", "Mo", "Mo", "Mo", "Mo", "P", "P", "P", "P", "Mo", "Mo", "Mo", "Mo", "Mo", "Mo", "Mo", "Mo", "P", "P", "P", "P"], "cartesian_positions_angstrom": [[-3.784, -11.454, -15.246], [-0.776, -5.328, -15.246], [-3.825, -5.322, -15.181], [-0.735, -11.449, -15.18], [-3.761, -2.385, -14.578], [-0.8, -8.512, -14.575], [-0.716, -2.346, -14.565], [-3.843, -8.473, -14.561], [-2.388, -10.234, -13.798], [-5.403, -4.086, -13.797], [-2.171, -4.107, -13.8], [-5.234, -10.214, -13.798], [-2.078, -0.367, -12.947], [-2.478, -6.497, -12.946], [-5.57, -6.386, -12.849], [-5.064, -0.259, -12.848], [-0.504, -1.942, -12.235], [-4.055, -8.068, -12.233], [-0.945, -8.081, -12.186], [-3.611, -1.953, -12.188], [-0.779, -10.53, -12.172], [-3.776, -4.4, -12.173], [-2.887, -5.846, -10.871], [-1.675, -11.973, -10.869], [-4.74, -12.033, -10.774], [-5.898, -5.908, -10.771], [-6.07, -2.798, -10.166], [-4.564, -8.925, -10.164], [-2.969, -2.729, -10.072], [-1.588, -8.86, -10.07], [-4.507, -3.819, -10.003], [-0.049, -9.947, -9.999], [-1.492, -3.771, -9.743], [-3.067, -9.898, -9.739], [-1.399, -5.679, -9.621], [-3.164, -11.805, -9.619], [-0.052, -11.864, -9.471], [-4.512, -5.734, -9.468], [-0.006, -1.47, -8.857], [-4.555, -7.597, -8.855], [-1.521, -7.512, -8.84], [-3.04, -1.383, -8.841], [-1.51, -11.65, -8.157], [-3.049, -5.522, -8.158], [-4.583, -11.64, -8.14], [-6.053, -5.511, -8.141], [-1.532, -1.266, -7.389], [-3.027, -7.394, -7.39], [-4.566, -1.265, -7.394], [-6.069, -7.393, -7.392], [0.0, -9.322, -7.206], [-4.559, -3.194, -7.208], [-1.537, -3.177, -7.111], [-3.021, -9.304, -7.108], [-1.51, -10.319, -6.81], [-3.049, -4.19, -6.811], [-4.549, -10.294, -6.81], [-0.01, -4.165, -6.809], [-4.553, -7.044, -6.275], [-3.05, -0.902, -6.272], [-1.508, -7.029, -6.272], [-0.005, -0.918, -6.275], [-4.561, -10.767, -5.054], [-3.045, -4.649, -5.052], [-1.513, -10.778, -5.052], [0.003, -4.639, -5.054], [-4.557, -7.505, -4.484], [-3.038, -1.377, -4.484], [-1.519, -7.505, -4.484], [0.0, -1.377, -4.484], [-4.557, -2.371, -4.196], [-3.038, -8.498, -4.196], [-1.519, -2.371, -4.196], [0.0, -8.498, -4.196], [-4.557, -4.28, -3.866], [-3.038, -10.408, -3.866], [-1.519, -4.28, -3.866], [0.0, -10.408, -3.866], [-4.557, -6.171, -3.178], [-3.038, -0.043, -3.178], [-1.519, -6.171, -3.178], [0.0, -0.043, -3.178], [-4.557, -10.242, -2.462], [-3.038, -4.115, -2.462], [-1.519, -10.242, -2.462], [0.0, -4.115, -2.462], [-4.557, -12.133, -1.775], [-3.038, -6.005, -1.775], [-1.519, -12.133, -1.775], [0.0, -6.005, -1.775], [-4.557, -1.787, -1.445], [-3.038, -7.915, -1.445], [-1.519, -1.787, -1.445], [0.0, -7.915, -1.445], [-4.557, -8.908, -1.156], [-3.038, -2.78, -1.156], [-1.519, -8.908, -1.156], [0.0, -2.78, -1.156], [-4.557, -5.652, -0.616], [-3.038, -11.78, -0.616], [-1.519, -5.652, -0.616], [0.0, -11.78, -0.616], [-4.557, -9.376, 0.616], [-3.038, -3.248, 0.616], [-1.519, -9.376, 0.616], [0.0, -3.248, 0.616], [-4.557, -6.119, 1.156], [-3.038, -12.247, 1.156], [-1.519, -6.119, 1.156], [0.0, -12.247, 1.156], [-4.557, -0.985, 1.445], [-3.038, -7.113, 1.445], [-1.519, -0.985, 1.445], [0.0, -7.113, 1.445], [-4.557, -2.894, 1.775], [-3.038, -9.022, 1.775], [-1.519, -2.894, 1.775], [0.0, -9.022, 1.775], [-4.557, -4.785, 2.462], [-3.038, -10.913, 2.462], [-1.519, -4.785, 2.462], [0.0, -10.913, 2.462], [-4.557, -8.857, 3.178], [-3.038, -2.729, 3.178], [-1.519, -8.857, 3.178], [0.0, -2.729, 3.178], [-4.557, -10.747, 3.866], [-3.038, -4.619, 3.866], [-1.519, -10.747, 3.866], [0.0, -4.619, 3.866], [-4.557, -0.401, 4.196], [-3.038, -6.529, 4.196], [-1.519, -0.401, 4.196], [0.0, -6.529, 4.196], [-4.557, -7.522, 4.484], [-3.038, -1.394, 4.484], [-1.519, -7.522, 4.484], [0.0, -1.394, 4.484], [-4.556, -4.236, 5.02], [-3.039, -10.364, 5.02], [-1.518, -4.236, 5.02], [-0.0, -10.364, 5.02], [-4.539, -7.956, 6.289], [-3.056, -1.828, 6.289], [-1.501, -7.956, 6.289], [-0.019, -1.828, 6.289], [-1.516, -4.746, 6.757], [-4.554, -4.746, 6.758], [-3.038, -10.874, 6.758], [-6.076, -10.874, 6.758], [0.005, -5.695, 7.107], [-3.034, -5.695, 7.107], [-4.559, -11.822, 7.109], [-1.52, -11.823, 7.109], [-1.548, -1.453, 7.455], [-6.048, -7.581, 7.455], [-4.586, -1.452, 7.454], [-3.01, -7.581, 7.455], [-4.61, -3.418, 8.086], [-6.023, -9.547, 8.086], [-1.571, -3.419, 8.085], [-2.985, -9.547, 8.087], [-1.451, -7.494, 8.875], [-3.108, -1.364, 8.874], [-4.488, -7.494, 8.874], [-0.068, -1.364, 8.874], [-4.453, -9.456, 9.346], [-3.143, -3.325, 9.348], [-1.415, -9.456, 9.346], [-0.105, -3.325, 9.348], [-3.029, -5.165, 9.859], [-6.067, -5.166, 9.86], [-1.523, -11.295, 9.861], [-4.561, -11.296, 9.861], [-4.527, -6.188, 10.347], [-1.489, -6.188, 10.347], [-3.064, -0.062, 10.351], [-0.025, -0.062, 10.351], [-2.75, -9.051, 10.646], [-1.801, -2.929, 10.646], [-5.788, -9.051, 10.647], [-4.839, -2.928, 10.646], [-2.135, -2.368, 12.122], [-2.415, -8.494, 12.123], [-5.173, -2.368, 12.122], [-5.453, -8.494, 12.123], [-3.902, -6.79, 12.947], [-0.864, -6.79, 12.948], [-3.684, -0.664, 12.951], [-0.646, -0.664, 12.951], [-3.738, -3.414, 13.704], [-0.7, -3.414, 13.704], [-3.851, -9.54, 13.704], [-0.812, -9.54, 13.704], [-2.294, -5.269, 14.01], [-5.332, -5.269, 14.01], [-2.255, -11.395, 14.009], [-5.294, -11.395, 14.008], [-2.273, -1.544, 15.334], [-5.311, -1.544, 15.334], [-5.312, -7.672, 15.337], [-2.273, -7.672, 15.336], [-0.748, -11.634, 15.898], [-0.763, -5.505, 15.901], [-3.786, -11.634, 15.898], [-3.801, -5.506, 15.901], [-0.754, -3.201, 16.057], [-0.758, -9.33, 16.058], [-3.792, -3.202, 16.058], [-3.796, -9.329, 16.056], [-5.309, -12.13, 17.869], [-5.317, -6.002, 17.871], [-2.27, -12.13, 17.866], [-2.279, -6.002, 17.867], [-0.75, -1.549, 17.95], [-0.762, -7.676, 17.945], [-3.788, -1.548, 17.945], [-3.8, -7.677, 17.95], [-5.314, -3.76, 17.928], [-5.312, -9.888, 17.927], [-2.27, -3.76, 17.928], [-2.28, -9.888, 17.926], [-0.758, -3.235, 19.842], [-0.756, -9.352, 19.82], [-3.794, -3.224, 19.82], [-3.791, -9.363, 19.842], [-0.772, -11.665, 19.911], [-0.744, -5.544, 19.922], [-3.806, -11.671, 19.92], [-3.778, -5.538, 19.913], [-5.316, -1.601, 20.566], [-5.304, -7.729, 20.567], [-2.269, -1.6, 20.576], [-2.275, -7.727, 20.578], [-5.349, -11.441, 21.721], [-5.278, -5.311, 21.722], [-2.293, -11.439, 21.726], [-2.258, -5.31, 21.727]]}, "structure_relaxed_in_r2scan": {"lattice_angstrom": [[-6.077, 0.0, 0.0], [0.0, -12.256, 0.0], [0.003, -4.464, 37.525]], "species": ["Mo", "Mo", "Mo", "Mo", "Mo", "Mo", "Mo", "Mo", "P", "P", "P", "P", "Mo", "Mo", "Mo", "Mo", "P", "P", "P", "P", "Mo", "Mo", "O", "O", "O", "O", "Ga", "Ga", "Ga", "Ga", "O", "O", "O", "O", "Ga", "Ga", "Ga", "Ga", "O", "O", "O", "O", "O", "O", "O", "O", "Ga", "Ga", "Ga", "Ga", "O", "O", "O", "O", "Ga", "Ga", "Ga", "Ga", "O", "O", "O", "O", "O", "O", "O", "O", "Ga", "Ga", "Ga", "Ga", "O", "O", "O", "O", "Ga", "Ga", "Ga", "Ga", "O", "O", "O", "O", "O", "O", "O", "O", "Ga", "Ga", "Ga", "Ga", "O", "O", "O", "O", "Ga", "Ga", "Ga", "Ga", "O", "O", "O", "O", "O", "O", "O", "O", "Ga", "Ga", "Ga", "Ga", "O", "O", "O", "O", "Ga", "Ga", "Ga", "Ga", "O", "O", "O", "O", "O", "O", "O", "O", "Ga", "Ga", "Ga", "Ga", "O", "O", "O", "O", "Ga", "Ga", "Ga", "Ga", "O", "O", "O", "O", "O", "O", "O", "O", "Ga", "Ga", "Ga", "Ga", "O", "O", "O", "O", "Ga", "Ga", "Ga", "Ga", "O", "O", "O", "O", "O", "O", "O", "O", "Ga", "Ga", "Ga", "Ga", "O", "O", "O", "O", "Ga", "Ga", "Ga", "Ga", "O", "O", "O", "O", "P", "P", "P", "P", "Mo", "Mo", "Mo", "Mo", "Mo", "Mo", "Mo", "Mo", "P", "P", "P", "P", "Mo", "Mo", "Mo", "Mo", "Mo", "Mo", "Mo", "Mo", "P", "P", "P", "P", "P", "P", "P", "P", "Mo", "Mo", "Mo", "Mo", "Mo", "Mo", "Mo", "Mo", "P", "P", "P", "P", "Mo", "Mo", "Mo", "Mo", "Mo", "Mo", "Mo", "Mo", "P", "P", "P", "P"], "cartesian_positions_angstrom": [[-3.79, -11.4, -15.235], [-0.768, -5.273, -15.235], [-3.827, -5.267, -15.175], [-0.731, -11.394, -15.175], [-3.757, -2.287, -14.556], [-0.802, -8.414, -14.556], [-0.702, -2.257, -14.526], [-3.857, -8.385, -14.526], [-2.377, -10.172, -13.846], [-5.391, -4.035, -13.808], [-2.181, -4.044, -13.846], [-5.244, -10.162, -13.808], [-2.073, -0.355, -12.93], [-2.486, -6.483, -12.93], [-5.557, -6.41, -12.841], [-5.077, -0.282, -12.841], [-0.51, -1.929, -12.2], [-4.048, -8.057, -12.2], [-0.974, -8.072, -12.163], [-3.584, -1.944, -12.163], [-0.799, -10.499, -12.207], [-3.759, -4.371, -12.207], [-2.913, -5.807, -10.844], [-1.645, -11.935, -10.844], [-4.719, -12.016, -10.753], [-5.915, -5.888, -10.752], [-6.103, -2.816, -10.146], [-4.531, -8.944, -10.146], [-3.005, -2.75, -10.044], [-1.553, -8.878, -10.044], [-4.548, -3.821, -9.944], [-0.01, -9.949, -9.944], [-1.521, -3.776, -9.674], [-3.036, -9.904, -9.674], [-1.405, -5.673, -9.626], [-3.153, -11.8, -9.626], [-0.048, -11.854, -9.478], [-4.51, -5.726, -9.478], [-0.01, -1.461, -8.829], [-4.548, -7.589, -8.829], [-1.524, -7.503, -8.818], [-3.033, -1.375, -8.818], [-1.495, -11.646, -8.123], [-3.063, -5.518, -8.124], [-4.578, -11.639, -8.109], [-6.057, -5.512, -8.109], [-1.526, -1.253, -7.4], [-3.031, -7.381, -7.4], [-4.564, -1.247, -7.399], [-6.07, -7.375, -7.399], [0.001, -9.302, -7.155], [-4.558, -3.174, -7.155], [-1.536, -3.161, -7.057], [-3.021, -9.289, -7.058], [-1.51, -10.309, -6.811], [-3.048, -4.181, -6.811], [-4.548, -10.286, -6.813], [-0.009, -4.158, -6.813], [-4.555, -7.042, -6.256], [-3.045, -0.898, -6.255], [-1.512, -7.026, -6.255], [-0.002, -0.914, -6.256], [-4.561, -10.751, -5.039], [-3.044, -4.634, -5.035], [-1.514, -10.762, -5.035], [0.003, -4.623, -5.039], [-4.557, -7.505, -4.484], [-3.038, -1.377, -4.484], [-1.519, -7.505, -4.484], [0.0, -1.377, -4.484], [-4.557, -2.371, -4.196], [-3.038, -8.498, -4.196], [-1.519, -2.371, -4.196], [0.0, -8.498, -4.196], [-4.557, -4.28, -3.866], [-3.038, -10.408, -3.866], [-1.519, -4.28, -3.866], [0.0, -10.408, -3.866], [-4.557, -6.171, -3.178], [-3.038, -0.043, -3.178], [-1.519, -6.171, -3.178], [0.0, -0.043, -3.178], [-4.557, -10.242, -2.462], [-3.038, -4.115, -2.462], [-1.519, -10.242, -2.462], [0.0, -4.115, -2.462], [-4.557, -12.133, -1.775], [-3.038, -6.005, -1.775], [-1.519, -12.133, -1.775], [0.0, -6.005, -1.775], [-4.557, -1.787, -1.445], [-3.038, -7.915, -1.445], [-1.519, -1.787, -1.445], [0.0, -7.915, -1.445], [-4.557, -8.908, -1.156], [-3.038, -2.78, -1.156], [-1.519, -8.908, -1.156], [0.0, -2.78, -1.156], [-4.557, -5.652, -0.616], [-3.038, -11.78, -0.616], [-1.519, -5.652, -0.616], [0.0, -11.78, -0.616], [-4.557, -9.376, 0.616], [-3.038, -3.248, 0.616], [-1.519, -9.376, 0.616], [0.0, -3.248, 0.616], [-4.557, -6.119, 1.156], [-3.038, -12.247, 1.156], [-1.519, -6.119, 1.156], [0.0, -12.247, 1.156], [-4.557, -0.985, 1.445], [-3.038, -7.113, 1.445], [-1.519, -0.985, 1.445], [0.0, -7.113, 1.445], [-4.557, -2.894, 1.775], [-3.038, -9.022, 1.775], [-1.519, -2.894, 1.775], [0.0, -9.022, 1.775], [-4.557, -4.785, 2.462], [-3.038, -10.913, 2.462], [-1.519, -4.785, 2.462], [0.0, -10.913, 2.462], [-4.557, -8.857, 3.178], [-3.038, -2.729, 3.178], [-1.519, -8.857, 3.178], [0.0, -2.729, 3.178], [-4.557, -10.747, 3.866], [-3.038, -4.619, 3.866], [-1.519, -10.747, 3.866], [0.0, -4.619, 3.866], [-4.557, -0.401, 4.196], [-3.038, -6.529, 4.196], [-1.519, -0.401, 4.196], [0.0, -6.529, 4.196], [-4.557, -7.522, 4.484], [-3.038, -1.394, 4.484], [-1.519, -7.522, 4.484], [0.0, -1.394, 4.484], [-4.556, -4.247, 5.004], [-3.039, -10.375, 5.004], [-1.518, -4.247, 5.004], [-0.001, -10.375, 5.004], [-4.538, -7.953, 6.271], [-3.057, -1.826, 6.271], [-1.5, -7.953, 6.271], [-0.019, -1.825, 6.271], [-1.516, -4.734, 6.763], [-4.554, -4.734, 6.763], [-3.04, -10.862, 6.764], [-6.079, -10.862, 6.764], [0.004, -5.693, 7.058], [-3.034, -5.693, 7.058], [-4.561, -11.821, 7.058], [-1.523, -11.821, 7.059], [-1.554, -1.442, 7.466], [-6.041, -7.57, 7.466], [-4.592, -1.442, 7.466], [-3.003, -7.57, 7.466], [-4.602, -3.404, 8.072], [-6.03, -9.532, 8.072], [-1.564, -3.404, 8.072], [-2.992, -9.532, 8.072], [-1.44, -7.479, 8.843], [-3.115, -1.351, 8.842], [-4.48, -7.479, 8.843], [-0.076, -1.35, 8.842], [-4.46, -9.438, 9.344], [-3.134, -3.309, 9.345], [-1.422, -9.438, 9.344], [-0.096, -3.309, 9.344], [-2.975, -5.14, 9.831], [-6.013, -5.14, 9.83], [-1.58, -11.269, 9.83], [-4.618, -11.27, 9.829], [-4.462, -6.153, 10.381], [-1.424, -6.152, 10.381], [-3.132, -0.025, 10.381], [-0.093, -0.025, 10.381], [-2.767, -9.032, 10.635], [-1.788, -2.904, 10.635], [-5.805, -9.031, 10.634], [-4.826, -2.904, 10.634], [-2.116, -2.355, 12.112], [-2.437, -8.482, 12.111], [-5.155, -2.356, 12.111], [-5.475, -8.483, 12.111], [-3.95, -6.835, 12.95], [-0.909, -6.836, 12.95], [-3.645, -0.709, 12.951], [-0.604, -0.708, 12.951], [-3.749, -3.499, 13.664], [-0.712, -3.5, 13.663], [-3.841, -9.628, 13.662], [-0.804, -9.626, 13.664], [-2.308, -5.312, 14.041], [-5.344, -5.311, 14.04], [-2.245, -11.44, 14.04], [-5.285, -11.438, 14.039], [-2.263, -1.664, 15.329], [-5.299, -1.663, 15.323], [-5.329, -7.79, 15.324], [-2.289, -7.792, 15.33], [-0.744, -11.736, 15.935], [-0.77, -5.605, 15.935], [-3.782, -11.733, 15.933], [-3.808, -5.608, 15.937], [-0.746, -3.307, 16.036], [-0.76, -9.437, 16.038], [-3.793, -3.309, 16.038], [-3.807, -9.435, 16.035], [-5.302, -12.224, 17.891], [-5.326, -6.096, 17.893], [-2.264, -12.221, 17.89], [-2.289, -6.093, 17.891], [-0.745, -1.638, 17.945], [-0.774, -7.768, 17.94], [-3.779, -1.64, 17.94], [-3.807, -7.766, 17.945], [-5.308, -3.858, 17.956], [-5.321, -9.986, 17.956], [-2.264, -3.858, 17.947], [-2.288, -9.986, 17.946], [-0.759, -3.331, 19.873], [-0.764, -9.457, 19.853], [-3.789, -3.33, 19.853], [-3.793, -9.458, 19.872], [-0.772, -11.768, 19.921], [-0.75, -5.646, 19.912], [-3.802, -11.774, 19.911], [-3.781, -5.64, 19.922], [-5.303, -1.695, 20.532], [-5.326, -7.823, 20.533], [-2.273, -1.699, 20.559], [-2.278, -7.827, 20.56], [-5.334, -11.52, 21.727], [-5.295, -5.392, 21.728], [-2.304, -11.516, 21.745], [-2.248, -5.388, 21.746]]}}], "notes_on_the_results": {"notes": ["at electron barriers under 0.31 eV the Fermi level is inside r²SCAN's own conduction band, whose electrons may hold the barrier up", "the search could add or remove atoms at the chemical potentials given, as if from a reservoir, and the interface energy includes what that gained; had the two crystals been their only source, with pure elements left over, the same cells would give 1.65 J/m², or less if those elements reacted in turn", "the valence edge is the highest level on the k-mesh, without spin–orbit coupling, so the gap and the hole barrier may be a little over this method's converged values"]}, "run_times": ["structure search with the learned potential PET-MAD, 4 runs (228 to 250 atoms): 1,172 to 1,621 s each on 16 vCPUs (AMD EPYC).", "r²SCAN relaxation, 4 runs (228 to 250 atoms): 321 to 1,050 s each on 16 vCPUs (AMD EPYC, Intel Xeon).", "r²SCAN single point (228 atoms): 4,439 s on 16 vCPUs (Intel Xeon).", "r²SCAN single point, 3 runs (238 to 250 atoms): 245 to 286 s each on 16 vCPUs (Intel Xeon)."]}